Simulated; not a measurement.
{"formula": "ScPd4Au4", "space_group": "I4/mmm", "property": "Bader charges", "method": {"name": "r²SCAN, with Bader's analysis of the density", "program": "our DFT code", "known_error": "In our tests on over 100 crystals, our DFT code's and VASP's mean charges of an element differed by 0.01 e in the median, and by about 0.3 e at most, in perchlorates, where our DFT code's match a calculation with all the electrons."}, "notes": ["A Bader charge is not an oxidation state: in a salt it's usually smaller, and in an alloy it also counts how the atoms share the space.", "Our own script averages the atoms' charges, and gives any maximum of the density on a bond between two like atoms of a non-metal or metalloid to those atoms.", "Electrons between the atoms, as in an electride, count as an atom's unless the density has a maximum there.", "The values leave out spin–orbit coupling."], "values": {"mean_charges_e": {"Sc": 1.72, "Pd": -0.1, "Au": -0.33}, "mean_basin_volumes_Å3": {"Sc": 9.8, "Pd": 16.1, "Au": 18.3}}, "structure": {"cell": {"a": 8.447, "c": 4.132}, "sites": [["Sc", "2a", 0, 0, 0], ["Pd", "8i", 0.331, 0, 0], ["Au", "8h", 0.3328, 0.3328, 0]], "relaxed_in": "r²SCAN", "starting_structure": "a calculated one, made by putting other elements into a structure from the Materials Project or the Crystallography Open Database and relaxing it with the learned potential PET-OMat"}, "ground_state": {"method": "r²SCAN", "program": "our DFT code", "energy_above_hull_meV_per_atom": 7, "magnetic_order": "none"}, "run_times": {"this_property": ["Our DFT code, r²SCAN single point with Bader charges (9 atoms, 648 k-points): 25 s on 4 vCPUs (AMD EPYC)."]}}